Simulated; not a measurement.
{"formula": "MgZn2In", "space_group": "P4/mmm", "property": "relaxed structure and formation energy", "method": {"name": "r²SCAN", "program": "dft", "known_error": "On alloys and other crystals with few anions or none in our tests, it missed measured formation enthalpies by 0.05 eV per atom and volumes by 1.5% on average. Its competing phases and elements may have used any of our builds. Put on one zero, their energies agreed within 0.13 meV per atom in nine of ten, but about one magnetic run in fifty ended in another state."}, "notes": ["A learned potential took the relaxation's first steps, and DFT finished it. No distortion of lower symmetry was looked for, except any that an order of spins or orbitals brings, so the crystal may be unstable against one.", "The hull is built from a list of measured and predicted phases of these elements, in the same method. Most of those were relaxed by a learned potential and then loosely by DFT, which in a few left the potential's cell as it was.", "The states at the Fermi level are averaged over about 0.1 eV.", "The formation energy is relative to hcp Mg, hcp Zn and tetragonal In.", "Our list of phases has no other structure of this formula, so none was compared."], "values": {"formation_energy_eV_per_atom": -0.009, "energy_above_hull_meV_per_atom": 115, "cohesive_energy_eV_per_atom": 1.77, "band_gap_eV": 0.0, "states_at_fermi_level_per_eV_per_atom": 0.3, "unenhanced_sommerfeld_coefficient_mJ_per_K2_per_mol_of_atoms": 0.7, "density_g_per_cm3": 6.11, "volume_Å3_per_atom": 18.35, "magnetic_order": "none", "dimensions_of_bonding": 3, "is_polar": false, "nearest_neighbours_Å": {"Mg–Zn": 2.95, "Zn–In": 2.95}, "neighbours": {"Mg": "8 Zn at 2.95 Å and 4 In at 2.99 Å [cuboctahedron]", "Zn": "4 Mg at 2.95 Å, 4 In at 2.95 Å and 4 Zn at 2.99 Å [cuboctahedron]", "In": "8 Zn at 2.95 Å and 4 Mg at 2.99 Å [cuboctahedron]"}, "lowest_mixture_of_other_formulas": [{"formula": "MgZn2", "space_group": "P6_3/mmc", "share_of_atoms": 0.75, "formation_energy_eV_per_atom": -0.165, "structure_is_from": "the Materials Project"}, {"formula": "In", "share_of_atoms": 0.25}], "energy_above_that_mixture_meV_per_atom": 115}, "structure": {"cell": {"a": 4.229, "c": 4.104}, "sites": [["Mg", "1a", 0, 0, 0], ["Zn", "2e", 0, 0.5, 0.5], ["In", "1c", 0.5, 0.5, 0]], "relaxed_in": "r²SCAN", "before_relaxation": {"source": "a calculated one from the Alexandria database", "space_group": "Pmmm", "cell": {"a": 4.14, "b": 4.242, "c": 4.343}, "sites": [["Mg", "1a", 0, 0, 0], ["Zn", "1d", 0.5, 0, 0.5], ["Zn", "1f", 0.5, 0.5, 0], ["In", "1g", 0, 0.5, 0.5]]}}, "notes_on_the_results": {"notes": ["The crystal's relaxation began in space group Pmmm with 4 atoms in the primitive cell, and ended within 0.03 Å of the higher symmetry of space group P4/mmm.", "No lower state came from starting with parallel spins."]}, "run_times": {"relaxation_and_ground_state": ["The learned potential PET-MAD, first guess at the structure, which DFT may not use (4 atoms): 19 s on 4 vCPUs (AMD EPYC).", "r²SCAN single point, 4 runs (4 atoms): from 6 s (432 k-points, light settings) to 9 s (432 k-points, spin-polarised, light settings) on 4 vCPUs (Intel Xeon), summing to 31 s.", "r²SCAN relaxation (4 atoms, 500 k-points, 6 steps): 17 s on 4 vCPUs (Intel Xeon).", "r²SCAN relaxation (4 atoms, 2,816 k-points, 4 steps): 11 s on 16 vCPUs (Intel Xeon).", "r²SCAN single point with band energies (4 atoms, 588 k-points, bands at 270 k-points): 11 s on 4 vCPUs (Intel Xeon).", "Together these used 8.1 vCPU-minutes."]}}